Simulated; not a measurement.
{"formula": "Sr2VN3", "space_group": "C2/c", "property": "point defect", "of": {"defect": "Si on N's site", "site": ["N", "8f", 0.2239, 0.3399, 0.3666]}, "method": {"name": "HSE06 supercell at one k-point, with the atoms held where r²SCAN left them after a search in PBEsol, and corrected for its size", "program": "VASP 6.6.1, with our DFT code for the band gap and the permittivities, and pydefect 0.10.1 for the correction", "known_error": "Only two deep acceptors' levels were checked, which were 0.06 and 0.13 eV deeper than measured."}, "notes": ["VASP then ran HSE06 on six of the defect's structures and on the perfect cell, with the atoms held. Those are the states that were stable in r²SCAN or might become so, and the hybrid hasn't tested any other charge. The valence-band top is the perfect cell's highest level, moved by r²SCAN's step from its k-point to the true top, and the gap of 2.5 eV is HSE06's by our DFT code.", "Only the nearest neighbours are listed, so longer bonds may be left out.", "The remaining notes are on the crystal's structure and ground state.", "The gap in r²SCAN is typically 20 to 30% too narrow, by our tests."], "caution": "Some of these results are doubtful; see the notes after them.", "structure": {"cell": {"a": 5.703, "b": 10.987, "c": 12.296, "beta": 90.75}, "sites": [["Sr", "8f", 0.2456, 0.1109, 0.4228], ["Sr", "8f", 0.2464, 0.1973, 0.8539], ["V", "8f", 0.2449, 0.4978, 0.3359], ["N", "4e", 0, 0.0237, 0.25], ["N", "4e", 0, 0.5516, 0.25], ["N", "8f", 0.2239, 0.3399, 0.3666], ["N", "8f", 0.2394, 0.0894, 0.0467]], "relaxed_in": "r²SCAN", "starting_structure": "a calculated one from the Materials Project"}, "values": {"host_band_gap_eV": 2.54, "stable_charges": [3, 2, 1, -1], "transition_levels": [{"charges": "+3/+2", "above_valence_band_eV": 0.87, "below_conduction_band_eV": 1.66}, {"charges": "+2/+1", "above_valence_band_eV": 1.06, "below_conduction_band_eV": 1.47}, {"charges": "+1/-1", "above_valence_band_eV": 1.86, "below_conduction_band_eV": 0.68}]}, "ground_state": {"method": "r²SCAN", "program": "our DFT code", "energy_above_hull_meV_per_atom": 0, "magnetic_order": "none"}, "notes_on_the_results": {"notes": ["Charges from +3 to −1 were calculated, in a supercell of 72 atoms whose images lie 10.2 Å apart. There, at one mean-value k-point, away from Γ, VASP relaxed 20 defect structures with PBEsol, and then, with r²SCAN, the best at each charge that the defect held. A relaxation stops, often at its first step in the second functional, once it is predicted to gain under 4 meV more in the first or 8 meV in the second, and that gain is counted. One that runs out of steps may have up to 50 meV left. The size correction (after Kumagai and Oba) uses a static permittivity of 15 to 25 by axis. Of three sites it is on the one that is lowest at a charge of −1, by 0.09 and 0.27 eV in PBEsol. Its other charges were started only there, and on another site its levels may differ. Of the four sites that N has, only three were calculated.", "As the Fermi level rises through the gap, the defect's charge goes from +3 to +2, then +1, then −1. (+3/+2) lies 0.87 eV above the valence-band top and 1.66 eV below the conduction-band bottom. (+2/+1) lies 1.06 eV above the valence-band top and 1.47 eV below the conduction-band bottom. (+1/−1) lies 1.86 eV above the valence-band top and 0.68 eV below the conduction-band bottom. It takes more than one electron at once (negative U), and there the charge 0 lies 0.16 eV higher.", "Counting from the valence-band top, the study from r²SCAN's energies, in the same gap, has (+3/+2) at 0.78 eV; (+2/+1) at 1.07 eV; (+1/−1) at 1.84 eV.", "At a charge of −1, it has 1 V at 2.23 Å and 5 Sr at 2.79 to 3.12 Å, where N had 1 V at 1.78 Å and 5 Sr at 2.61 to 3.01 Å. At a charge of +1, it has 1 N at 1.87 Å, where N had 1 V at 1.78 Å (of which 1 V is now 2.30 Å away), and lies 1.0 Å off the site, and one N atom has moved 1.0 Å towards the defect's site. At a charge of +2, with one unpaired electron and 34% of the atoms' spin on one Si, it has 1 N at 1.80 Å, where N had 1 V at 1.78 Å (of which 1 V is now 2.35 Å away), and lies 1.0 Å off the site, and one N atom has moved 1.0 Å towards the defect's site. At a charge of +3, it has 2 N at 1.78 to 1.85 Å, where N had 1 V at 1.78 Å (of which 1 V is now 2.41 Å away), and lies 1.3 Å off the site, and one N atom has moved 2.1 Å towards the defect's site.", "The charge +2 is stable by only 0.10 eV, which is within this method's error, so it may not be stable at all. HSE06 often makes so wide a gap too narrow, by a few tenths of an eV or, in the widest, by over 2 eV, so levels may lie further from one edge or both than is given, and one just inside the true gap may be missed."]}, "run_times": {"this_property": ["Our DFT code, r²SCAN single point (24 atoms, 30 k-points): 16 s on 4 vCPUs (AMD EPYC).", "Our DFT code, HSE06 single point with band energies (24 atoms, 30 k-points, bands at 5 k-points): 4.6 min on 16 vCPUs (AMD EPYC).", "Our DFT code, r²SCAN single point with band energies (24 atoms, 75 k-points, bands at 4 k-points): 12 s on 16 vCPUs (AMD EPYC).", "Our DFT code, r²SCAN DFPT Γ-point phonons, permittivity and Born charges with their ground state (24 atoms, 48 k-points, further k-points of its own for the field's response): 99 s on 16 vCPUs (AMD EPYC).", "pydefect, finite-size charge corrections, 28 runs: 2 to 3 s each on 4 vCPUs (AMD EPYC), summing to 68 s.", "Its runs, timed or not, include those on the perfect crystal, and the semilocal search for the defect's structures."]}}